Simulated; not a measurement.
{"formula": "ScCl3", "space_group": "R-3", "property": "relaxed structure and ground state", "method": {"name": "B3LYP", "program": "dft", "in_general": "The crystal is relaxed with density functional theory in a plane-wave PAW code, using B3LYP, a hybrid functional that was fitted to molecules, with a fifth of exact exchange, with spin. DFT starts from a learned potential's guess (PET-MAD or PET-OMat) where that lies near the starting structure, and from the starting structure too where the guess goes far. A few collinear magnetic orders are tried wherever a moment survives, and the relaxation keeps the starting symmetry unless such an order lowers it. All this is at 0 K, for perfectly ordered crystals, without zero-point energy, spin–orbit coupling, a Hubbard U or long-range dispersion forces. Here r²SCAN relaxes each crystal first and searches its magnetic orders. B3LYP then relaxes it again on a coarser k-mesh, and its energy is corrected to the usual mesh by the change that r²SCAN shows between the two. In HSE06, where we tested it, that leaves an error of about 2 meV per atom in an insulator, and up to 20 in a metal. Where both functionals give a crystal no moments and a gap of over 0.15 eV, and r²SCAN shows that the coarser mesh displaces its structure, that is corrected in the same way."}, "caution": "Some of these results are doubtful; see the notes after them.", "values": {"volume_Å3_per_atom": 44.7, "density_g_per_cm3": 1.41, "formation_energy_eV_per_atom": -2.401, "band_gap_eV": 5.7, "least_direct_gap_eV": 5.72, "magnetic_order": "none"}, "structure": {"cell": {"a": 6.554, "c": 28.839}, "sites": [["Sc", "6c", 0, 0, 0.1667], ["Cl", "18f", 0, 0.3711, 0.5495]], "relaxed_in": "B3LYP", "starting_structure": "a measured one from the Crystallography Open Database", "before_relaxation": {"space_group": "R-3", "cell": {"a": 6.378, "c": 17.79}, "sites": [["Sc", "6c", 0, 0, 0.1667], ["Cl", "18f", 0.001, 0.3457, 0.5791]]}}, "measured": ["The calculation began from the structure of COD 1558410 (Acta Chemica Scandinavica, 1994, doi:10.3891/acta.chem.scand.48-0294)."], "notes_on_the_results": {"notes": ["Relaxed ScCl₃: space group R-3, 8 atoms in the primitive cell, 44.70 Å³ per atom, 1.41 g/cm³", "Neighbours: Sc has 6 Cl at 2.52 Å [ScCl₆ octahedron, angles 82 to 96°]. Cl has 2 Sc at 2.52 Å (98° apart). The shortest Sc–Sc distance is 3.78 Å.", "The strongest bonds, judged by their lengths, form layers, and the shortest contact between those is Cl–Cl at 7.07 Å.", "Formation energy: −2.401 eV per atom, from hcp Sc (space group P6_3/mmc, ferromagnetic in the lowest state that our search found in B3LYP, unlike the real metal) and Cl₂ molecules.", "Magnetism: no moments.", "r²SCAN had relaxed the crystal to 27.24 Å³ per atom.", "Band gap (B3LYP): 5.70 eV, indirect, from the zone-boundary point k = (0.5, 0, 0.5) to a point near k = (0.57, −0.29, 0.5). At their nearest, the two edges' k-points lie 0.29 Å⁻¹ apart. The least direct gap is 5.72 eV, at the zone-boundary point k = (0.5, 0, 0.5). On this structure r²SCAN's gap is 4.38 eV, and its least direct gap is 4.39 eV. Here k is in the reciprocal axes of the conventional cell."], "on_the_method": {"caveats": ["Its layers, chains or molecules are all but unbound in this functional, so its volume probably depends on where the relaxation stopped."]}}, "run_times": {"this_calculation": ["r²SCAN single point, 3 runs (8 atoms): from 6 s (16 k-points) to 9 s (108 k-points) on 4 vCPUs (AMD EPYC), summing to 24 s.", "r²SCAN relaxation (8 atoms, 50 k-points, 6 steps): 14 s on 4 vCPUs (AMD EPYC).", "r²SCAN relaxation (8 atoms, 200 k-points, 2 steps): 3 s on 16 vCPUs (AMD EPYC).", "B3LYP relaxation, 2 runs (8 atoms, 16 k-points): 16 s (2 steps) and 91 s (18 steps) on 16 vCPUs.", "r²SCAN single point with band energies, 3 runs (8 atoms, 32 k-points): from 8 s (bands at 30 k-points) to 14 s (bands at 39 k-points) on 4 vCPUs (AMD EPYC), summing to 35 s.", "B3LYP single point with band energies (8 atoms, 25 k-points, bands at 2 k-points): 15 s on 16 vCPUs (Intel Xeon).", "Together these used 38 vCPU-minutes."]}}